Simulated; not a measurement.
{"formula": "AgZnF3", "space_group": "R-3", "property": "relaxed structure and formation energy", "method": {"name": "r²SCAN", "program": "dft", "known_error": "On oxides and halides in our tests, it missed measured formation enthalpies by 0.07 eV per atom and volumes by 1% on average. Its competing phases and elements may have used any of our builds. Put on one zero, their energies agreed within 0.13 meV per atom in nine of ten, but about one magnetic run in fifty ended in another state."}, "notes": ["A learned potential took the relaxation's first steps, and DFT finished it. No distortion of lower symmetry was looked for, except any that an order of spins or orbitals brings, so the crystal may be unstable against one.", "The hull is built from a list of measured and predicted phases of these elements, in the same method. Most of those were relaxed by a learned potential and then loosely by DFT, which in a few left the potential's cell as it was.", "In our tests the cohesive energies of 22 transition metals missed by 0.4 eV per atom on average, and a compound carries its elements' errors in proportion.", "The formation energy is relative to fcc Ag, hcp Zn and F₂ molecules.", "The relaxed crystal is itself among the listed phases, one from the Materials Project.", "r²SCAN puts Cu's and Ag's filled d levels too high, so such a compound's gap is typically 1 to 2 eV too narrow, and can close."], "values": {"formation_energy_eV_per_atom": -2.001, "energy_above_hull_meV_per_atom": 27, "cohesive_energy_eV_per_atom": 3.4, "band_gap_eV": 1.82, "gap_is_direct": true, "least_direct_gap_eV": 1.82, "density_g_per_cm3": 5.56, "volume_Å3_per_atom": 13.75, "magnetic_order": "none", "dimensions_of_bonding": 3, "is_polar": false, "nearest_neighbours_Å": {"Zn–F": 2.01, "Ag–F": 2.39}, "neighbours": {"Ag": "6 F (3 at 2.39 and 3 at 2.56 Å) and 3 Ag at 3.20 Å [AgF₆ octahedron, angles 67 to 100°]", "Zn": "6 F (3 at 2.01 and 3 at 2.06 Å) [ZnF₆ octahedron, angles 80 to 98°]", "F": "2 Zn at 2.01 and 2.06 Å (100° apart) and 2 Ag at 2.39 and 2.56 Å"}, "shortest_distances_of_other_pairs_Å": {"Zn–Zn": 3.12, "Ag–Zn": 3.23}, "lowest_mixture_of_other_formulas": [{"formula": "Ag2ZnF4", "space_group": "Pbam", "share_of_atoms": 0.7, "formation_energy_eV_per_atom": -1.78, "structure_is_from": "OQMD"}, {"formula": "ZnF2", "space_group": "P4_2/mnm", "share_of_atoms": 0.3, "formation_energy_eV_per_atom": -2.591, "structure_is_from": "the Materials Project"}], "energy_above_that_mixture_meV_per_atom": 22}, "measured": ["Measured on ZnAgF3 (Pm-3m): volume 11.77 Å³/atom (diffraction)."], "structure": {"cell": {"a": 5.384, "c": 16.433}, "sites": [["Ag", "6c", 0, 0, 0.1438], ["Zn", "6c", 0, 0, 0.3402], ["F", "18f", 0.01, 0.3873, 0.9305]], "relaxed_in": "r²SCAN", "before_relaxation": {"source": "a calculated one from the Alexandria database", "space_group": "R-3", "cell": {"a": 5.51, "c": 16.667}, "sites": [["Ag", "6c", 0, 0, 0.1426], ["Zn", "6c", 0, 0, 0.3404], ["F", "18f", 0.0101, 0.3873, 0.9307]]}}, "notes_on_the_results": {"notes": ["Through its 6 F, Ag shares a face with 1 Zn, edges with 3 Ag, and corners with 9 Zn. Through its 6 F, Zn shares a face with 1 Ag, edges with 3 Zn, and corners with 9 Ag.", "The crystal lies 27 meV per atom above another structure of this formula, one built by analogy in space group R-3c. That structure has a formation energy of −2.028 eV per atom and 12.4 Å³ per atom, and is listed with 10 atoms in its primitive cell. On its own mesh of k-points, that structure's gap is 2.2 eV in r²SCAN.", "No moments survive from a start with parallel spins.", "The band gap is direct, at Γ."]}, "run_times": {"relaxation_and_ground_state": ["The learned potential PET-MAD, first guess at the structure, which DFT may not use (10 atoms): 14 s on 4 vCPUs (AMD EPYC).", "r²SCAN single point, 2 runs (10 atoms): 7 s (81 k-points, spin-polarised) and 10 s (320 k-points) on 4 vCPUs (AMD EPYC).", "r²SCAN relaxation (10 atoms, 81 k-points, 5 steps): 8 s on 4 vCPUs (AMD EPYC).", "r²SCAN single point with band energies, 2 runs (10 atoms, 81 k-points): 6 s (bands at 4 k-points) and 11 s (bands at 88 k-points) on 4 vCPUs (AMD EPYC).", "Together these used 3.7 vCPU-minutes."]}}